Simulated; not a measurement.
{"title": "A matched pair for the selective deposition of Mo: MoCl₅, with Hhfac as the inhibitor, on W(110) and on Si₃N₄", "precursor": "MoCl₅ [molybdenum pentachloride]", "inhibitor": "Hhfac [hexafluoroacetylacetone (enol)]", "co-reactant": "H₂ [hydrogen]", "series": ["Selective deposition: each precursor, after Hhfac [hexafluoroacetylacetone (enol)], on two surfaces. The first is bare W(110), and the second is amorphous Si₃N₄ with 4.3 NH₂ and 4.3 NH per nm²", "Selective deposition: MoCl₅ [molybdenum pentachloride], after each inhibitor, on two surfaces. The first is bare W(110), and the second is amorphous Si₃N₄ with 4.3 NH₂ and 4.3 NH per nm²"], "method": "Plane-wave PAW DFT, on periodic slabs. Learned potentials quenched any glass and proposed the poses and paths, and r²SCAN+rVV10 refined the lowest, so it gives the structures, bond lengths and charges. The other functionals' energies are single points on those structures, with hybrids only where the slab has a gap. A lower pose or path may exist, and only a few sorts of first reaction were searched. On a layer those were up to three sorts at what is left of the surface, and one attack on the inhibitor.", "known_errors": "Such calculations failed our test of whether they predict a measured selectivity. A kinetic rule, which we fixed beforehand, turned their energies into a call of growth on one surface, on the other, or with no selectivity. It was right for 22 of 50 published cases (44%), where always saying “no selectivity” is right for 25. Of the 25 selective cases it got 6 and had 3 backwards, and it called 9 of the other 25 selective. Where all the functionals agreed it was right for 19 of 38. On 24 further cases it got 11, as does that same guess. This tests the slabs, the energies and that rule together, and says nothing of any one energy's accuracy. The simpler comparisons of rates that are given here weren't tested themselves, and neither they nor the methods' agreement should be read as a forecast of whether or where a film grows. Each surface is one small, ideal patch, which is taken to stay as it is. A rate is that of the most reactive site that was found, however scarce, so a face with few such sites can seem as reactive as one with many. Steps, grain boundaries, dirt, later reactions, the precursor's decomposition in the gas and the growth of nuclei are left out, so a ratio of first steps' rates isn't a film's selectivity. This method's transition states missed our check against measurements: r²SCAN+rVV10 put 18 of 19, mostly of small molecules on silicon and metals, lower against the gas than experiments do, and was off by 0.38 eV on average (76% of their mean size, or 3.7 decades in a rate at 250 °C), and rev-vdW-DF2 by 0.30 eV (59%). A second check judged r²SCAN+rVV10's mean errors by pass marks that we fixed beforehand. Its measurements are mostly of small molecules, and its desorptions mostly of weakly bound ones, near 200 K. The 55 free-energy barriers to desorption from metals were 22% off, mostly too high, which passes, but is no better than guessing one value for all (rev-vdW-DF2 was 30% off, mostly too low, and misses). Without Au and Ag r²SCAN+rVV10's error is 32%, which would miss. The 31 on bare oxides and graphite were 18% off, which passes (rev-vdW-DF2 was 29% off, and misses). The 20 prefactors of desorption were 1.5 decades off, mostly too high, which only just passes, but is no better than guessing one value for all. The 16 free-energy barriers to a first reaction on metals were 26% off, mostly too low, which misses (rev-vdW-DF2 was 26% off, mostly too low, and misses). The 14 free-energy barriers to a layer's decomposition on metals were 51% off, mostly too high, which misses, and is no better than guessing one value for all (rev-vdW-DF2 was 50% off, and misses). The worst was four times too high, in a perfect layer that left its fragments no free site, and 3 more layers gave no value. The 10 chances that a precursor reacts at a collision were 4.2 decades off, too high in 8, which misses, and is no better than guessing one value for all (rev-vdW-DF2 was 4.0 decades off, too high in 8, and misses). About half of those references are our estimates from the dose that saturates a face, whereas the calculation is for its best site. The 12 chances that H₂ or CH₄ reacts at a collision with a metal were 1.6 decades off, too high in 12, which passes (rev-vdW-DF2 was 1.0 decades off, too high in 10, and passes). The 43 full layers' densities were 27% off, which misses. On metals the outcome was right for 42 of 43 molecules that react on heating, and 18 of 27 that leave whole, which misses. Another 5 of its slowest cases hadn't ended. No rate was checked for a precursor of Mo, Ru or Hf, on a native oxide, or for any precursor on a layer. The Si₃N₄ slab isn't in its lowest form. The values here count from the slab as it was prepared, unless they say otherwise.", "definitions": "Energies are electronic ones, in eV, with no zero-point term. A binding energy, a top and a reaction energy count from the surface and the molecule apart, and are negative where they lie lower. A reaction's top is its highest saddle, or what stands in for one, and its products may lie higher still. Its barrier is that top above the whole molecule's bound state, as it's given. No barrier was searched between that state and the gas or a path's start, so the desorption barrier is taken as the binding's size. A reaction's values are those of the site where its path was followed, and its product may lie lower at another. A table of the fastest reaction's rates takes each method's own fastest at each temperature. But on a layer each reaction's way in from the gas was followed too, and gives the top where it's the harder step. A layer's loss counts from the intact layer, with any co-reactant apart. It's that of one of the better-held molecules, so a weaker one may go sooner, and the last ones later. A method that has no value for it is given r²SCAN+rVV10's in the fates. Those and the uptakes are a freshly dosed layer's, before any co-reactant. A star marks what is bound to the surface, and ·H a molecule or ligand that has taken up a hydrogen.", "rates": {"about": "Rates are by transition-state theory, from each named method's energies on r²SCAN+rVV10's structures, with a value for each temperature. The spread is the range of the methods' logarithms. rev-vdW-DF2 and optB88-vdW are close kin, so their agreement shows little. Gases are ideal, with their translation, rigid rotation, symmetry number and spin. Calculated vibrations are r²SCAN+rVV10's harmonic ones, of the whole molecule and of the surface's light atoms that it engages. A small imaginary one counts as real, and any under 50 cm⁻¹ is raised to that. Vibrations from the clean face are r²SCAN+rVV10's harmonic ones for the same sort of state without the inhibitor, so they leave out any entropy that crowding takes. Estimated vibrations come from a rule of ours, which turns a gas's rigid motions into soft vibrations and is fitted to calculated ones, so their prefactors are only typical ones. On 919 calculated states, most of them outside that fit, it misses the free energy's thermal part by 12% on average (about 13-fold in a rate at 280 °C), and by far more with bulky ligands, so it's shifted to match a like calculated state where there is one. Every site is taken to cover 0.2 nm², to match the calculated one, to ignore its neighbours and to trap each molecule that strikes it while it's empty. Desorption follows from that by detailed balance. “At once” marks a constant over kT/h, about 10¹³ s⁻¹, where this theory fails and no spread is given. A reaction's rate is how fast an unreacted site is converted for good, if that were its only reaction. A product can fall back until its by-product leaves, or until a further step uses it up, which is assumed to take a second. Only the time that a site spends unreacted is counted, so a rate can exceed that step's. A reaction with no barrier, whose product lies below the bound molecule, is taken straight from the gas, with no wait as that molecule, so its rate is an upper limit. A layer's group that leaves as a molecule counts as lost only once it's in the gas. An H atom that splits off an arriving molecule on a metal is assumed not to return. The rate includes the wait for a molecule, so it can't exceed the collisions, and methods that all reach that limit may still differ on the barrier. Tunnelling, other conformers and a weakly bound molecule's free gliding are left out, so the spread isn't the whole error. These are single steps on an ideal face, and not rates of growth.", "celsius": [250, 400, 550], "pressures_Pa": {"inhibitor": 100, "co-reactant": 100}}, "surfaces": {"W(110)": {"is": "bare W(110)", "work_function_eV": {"r²SCAN+rVV10": 4.99}}, "Si₃N₄": {"is": "amorphous Si₃N₄ with 4.3 NH₂ and 4.3 NH per nm²", "note": "This is one patch of 1.2 nm² of one glass, whose sites differ from each other and from other patches'. Its top has tetrahedra that share an edge, which may be unusually reactive.", "slab's_band_edges_from_the_vacuum_eV": {"r²SCAN+rVV10": {"highest_filled": -4.53, "lowest_empty": -0.76}, "HSE06-D3(BJ)": {"highest_filled": -5.15, "lowest_empty": -0.75}}}}, "precursor_on_the_clean_surfaces": {"W(110)": {"cell": "1.13 nm², 64 atoms before the gas, 3×3 k-points and 510 eV", "doubts": ["Some of these results are doubtful; see the notes after them."], "whole_molecule": {"held_by": "4 bonds between its Mo and the face's W and 6 bonds between its Cl and the face's W", "shortest_distances_Å": {"its Mo to the face's W": 2.74, "its Cl to the face's W": 2.42}, "its_most_stretched_bond": "Mo–Cl, by 18%", "bader_charge_of_the_bound_molecule_e": -1.73, "binding_energy_eV": {"r²SCAN+rVV10": -6.79, "rev-vdW-DF2": -6.19, "optB88-vdW": -6.05, "spread": "0.74 eV (11%)"}, "vibrations": "calculated", "desorption": {"log10_prefactor_per_second_at_400_C": 18.0, "log10_rate_constant_per_second": {"r²SCAN+rVV10": [-46.1, -31.8, -22.7], "rev-vdW-DF2": [-40.3, -27.3, -19.1], "optB88-vdW": [-39.0, -26.3, -18.2], "spread": [7.1, 5.5, 4.5]}}}, "fastest_reaction_by_r²SCAN+rVV10_at_400_C": {"equation": "MoCl₅ → MoCl₄* + Cl*", "doubts": ["Some of these results are doubtful; see the notes after them."], "sort": "scission of its Mo–Cl bond", "lengths_at_its_top_Å": {"Mo–Cl, parting": 2.69}, "bader_charge_of_the_gas's_atoms_at_its_end_e": -1.92, "vibrations": "calculated", "log10_prefactor_per_second_at_400_C": 12.5, "notes_on_the_results": {"doubts": ["By r²SCAN+rVV10 at 400 °C its product mostly falls back, so its rate rests on the assumed further step, and would be higher if that is quicker, as when its parts move apart on the metal or one of them desorbs."]}}, "notes_on_the_results": {"doubts": ["The search for poses also met a reacted state (MoCl₅ → MoCl₃* + Cl* + Cl*) at about -7.4 eV in r²SCAN+rVV10, below the bound molecule and every product on the surface that is given. No path to it is given, so the molecule may be held more firmly than these values and rates suggest."]}}, "Si₃N₄": {"cell": "1.16 nm², 105 atoms before the gas, 1×1 k-points and 510 eV", "doubts": ["Some of these results are doubtful; see the notes after them."], "whole_molecule": {"held_by": "1 bond between its Mo and the face's N and 2 hydrogen bonds between its Cl and the face's H", "shortest_distances_Å": {"its Mo to the face's N": 1.88, "its Cl to the face's H": 2.08}, "its_most_stretched_bond": "Mo–Cl, by 10%", "bader_charge_of_the_bound_molecule_e": -0.68, "binding_energy_eV": {"r²SCAN+rVV10": -2.49, "rev-vdW-DF2": -2.27, "optB88-vdW": -2.47, "HSE06-D3(BJ)": -2.83, "spread": "0.56 eV (22%)"}, "vibrations": "calculated", "desorption": {"log10_prefactor_per_second_at_400_C": 18.3, "log10_rate_constant_per_second": {"r²SCAN+rVV10": [-4.3, 0.8, 3.9], "rev-vdW-DF2": [-2.2, 2.4, 5.2], "optB88-vdW": [-4.1, 0.9, 4.1], "HSE06-D3(BJ)": [-7.5, -1.8]}}}, "fastest_reaction_by_r²SCAN+rVV10_at_400_C": {"equation": "N–H* + MoCl₅ → N–MoCl₄* + HCl", "sort": "exchange of its Cl with the face's N–H", "lengths_at_its_top_Å": {"N–H, parting": 3.25, "Mo–Cl, parting": 3.53, "Mo–N, forming": 1.92}, "vibrations": "calculated", "log10_prefactor_per_second_at_400_C": 12.4, "notes_on_the_results": {"doubts": ["At its path's end the HCl has given its proton to another atom, so its desorption energy includes its forming again."]}}, "other_reactions": [{"equation": "MoCl₅ → MoCl₅*, with new covalent bonds", "notes_on_the_results": {"doubts": ["At 400 °C its product mostly falls back."]}}], "notes_on_the_results": {"doubts": ["One of the face's protons moved to, or well towards, another atom under the bound molecule. The binding includes that, and no barrier to it was searched for."]}}}, "inhibitor_on_the_clean_surfaces": {"W(110)": {"cell": "1.13 nm², 64 atoms before the gas, 3×3 k-points and 570 eV", "whole_molecule": {"held_by": "2 bonds between its O and the face's W, 5 bonds between its C and the face's W and 1 bond between its F and the face's W", "shortest_distances_Å": {"its O to the face's W": 2.0, "its C to the face's W": 2.18, "its F to the face's W": 2.53}, "its_most_stretched_bond": "O–C, by 14%", "bader_charge_of_the_bound_molecule_e": -1.67, "binding_energy_eV": {"r²SCAN+rVV10": -3.76, "rev-vdW-DF2": -3.19, "optB88-vdW": -3.19, "spread": "0.57 eV (15%)"}, "vibrations": "calculated", "desorption": {"log10_prefactor_per_second_at_400_C": 19.8, "log10_rate_constant_per_second": {"r²SCAN+rVV10": [-16.0, -8.0, -3.0], "rev-vdW-DF2": [-10.5, -3.7, 0.5], "optB88-vdW": [-10.5, -3.7, 0.5], "spread": [5.5, 4.3, 3.5]}}}, "fastest_reaction_by_r²SCAN+rVV10_at_400_C": {"equation": "Hhfac → hfac* + H*, by O–H scission", "doubts": ["Some of these results are doubtful; see the notes after them."], "sort": "scission of its O–H bond", "lengths_at_its_top_Å": {"O–H, parting": 1.18}, "bader_charge_of_the_gas's_atoms_at_its_end_e": -2.72, "barrier_eV": {"r²SCAN+rVV10": 0.91, "rev-vdW-DF2": 0.89, "optB88-vdW": 0.94, "spread": "0.05 eV (5%)"}, "top_eV": {"r²SCAN+rVV10": -2.85, "rev-vdW-DF2": -2.3, "optB88-vdW": -2.25, "spread": "0.60 eV (21%)"}, "vibrations": "calculated", "log10_prefactor_per_second_at_400_C": 13.8, "notes_on_the_results": {"doubts": ["Its reaction energy is that of a lower form of the product, to which no way was calculated."]}}, "log10_rate_of_the_fastest_reaction_per_site_per_second": {"r²SCAN+rVV10": [5.2, 5.1, 5.1], "rev-vdW-DF2": [5.2, 5.1, 5.1], "optB88-vdW": [5.1, 5.1, 5.1], "spread": [0.1, 0.0, 0.0]}, "other_reactions": [{"equation": "Hhfac → C₅HF₆O₂* + H*, by C–H scission"}]}, "Si₃N₄": {"cell": "1.16 nm², 105 atoms before the gas, 1×1 k-points and 570 eV", "whole_molecule": {"held_by": "1 hydrogen bond between its O and the face's H", "shortest_distances_Å": {"its O to the face's H": 2.14}, "bader_charge_of_the_bound_molecule_e": -0.13, "binding_energy_eV": {"r²SCAN+rVV10": -0.87, "rev-vdW-DF2": -0.73, "optB88-vdW": -0.96, "HSE06-D3(BJ)": -0.75, "ωB97M-V": -0.87, "spread": "0.23 eV (26%)"}, "vibrations": "calculated", "desorption": {"log10_prefactor_per_second_at_400_C": 17.8, "log10_rate_constant_per_second": {"r²SCAN+rVV10": [10.8, 12.4, "at once"], "rev-vdW-DF2": [12.1, "at once", "at once"], "optB88-vdW": [9.8, 11.7, 12.8], "HSE06-D3(BJ)": [11.9, "at once", "at once"], "ωB97M-V": [10.7, 12.3, "at once"], "spread": [2.3, null, null]}}}, "fastest_reaction_by_r²SCAN+rVV10_at_400_C": {"equation": "NH₂* + Hhfac → hfac* + NH₃", "doubts": ["Some of these results are doubtful; see the notes after them."], "sort": "condensation of its O–H with the face's N–H group", "lengths_at_its_top_Å": {"O–H, parting": 2.39, "H–N, forming": 1.02, "Si–O, forming": 1.72}, "barrier_eV": {"r²SCAN+rVV10": 0.77, "rev-vdW-DF2": 0.73, "optB88-vdW": 0.75, "HSE06-D3(BJ)": 0.76, "ωB97M-V": 0.73, "spread": "0.04 eV (5%)"}, "top_eV": {"r²SCAN+rVV10": -0.09, "rev-vdW-DF2": 0.01, "optB88-vdW": -0.21, "HSE06-D3(BJ)": 0.01, "ωB97M-V": -0.14, "spread": "0.22 eV"}, "reaction_energy_with_the_by_product_in_the_gas_eV": {"r²SCAN+rVV10": -0.66, "rev-vdW-DF2": -0.57, "optB88-vdW": -0.79, "HSE06-D3(BJ)": -0.64, "ωB97M-V": -0.79, "spread": "0.22 eV (33%)"}, "desorption_barrier_of_the_by_product_eV": {"r²SCAN+rVV10": 0.15, "rev-vdW-DF2": 0.1, "optB88-vdW": 0.13, "HSE06-D3(BJ)": 0.1, "ωB97M-V": 0.08, "spread": "0.07 eV (47%)"}, "vibrations": "calculated", "log10_prefactor_per_second_at_400_C": 12.8, "notes_on_the_results": {"doubts": ["Another proposed path, which might be lower, came to nothing in DFT.", "A path with a saddle 0.13 eV lower was passed over, for its poorer product or its other stages."]}}, "log10_rate_of_the_fastest_reaction_per_site_per_second": {"r²SCAN+rVV10": [0.0, -0.5, -0.4], "rev-vdW-DF2": [-1.0], "optB88-vdW": [0.4, 0.3], "HSE06-D3(BJ)": [-0.9, -1.0], "ωB97M-V": [0.4, -0.1, -0.1]}, "other_reactions": [{"equation": "Hhfac → C₅HO₂F₆* + H*", "notes_on_the_results": {"doubts": ["No barrier was found.", "At 400 °C its product mostly falls back."]}}, {"equation": "Hhfac → hfac* + H*, by O–H scission, opening one of the face's Si–N bonds", "notes_on_the_results": {"doubts": ["At 400 °C its product mostly falls back."]}}]}}, "inhibitor_layers": {"W(110)": {"form": "a layer of C₅HO₂F₆ from Hhfac, held by C–W, O–W and F–W bonds (Hhfac → C₅HO₂F₆* + ½ H₂)", "molecules_in_the_cell": 3, "molecules_per_nm2": 2.0, "height_Å": 4.3, "bonds_to_the_face": {"O–W": {"for_each_molecule": 4.0, "mean_Å": 2.13}, "C–W": {"for_each_molecule": 4.0, "mean_Å": 2.33}, "F–W": {"for_each_molecule": 1.0, "mean_Å": 2.45}}, "share_of_the_face_hidden_from_above": 0.83, "widest_opening_from_above_Å": 2.6, "widest_opening_with_one_missing_Å": 5.0, "energy_of_adding_the_first_eV": {"r²SCAN+rVV10": -4.16, "rev-vdW-DF2": -3.62, "optB88-vdW": -3.68, "spread": "0.54 eV (13%)"}, "loss_by_H₂": {"equation": "C₅HF₆O₂* + H₂ → Hhfac + H*", "doubts": ["Some of these results are doubtful; see the notes after them."], "top_eV": {"r²SCAN+rVV10": 0.74, "rev-vdW-DF2": 0.77, "optB88-vdW": 0.83, "spread": "0.09 eV (12%)"}, "note": "In r²SCAN+rVV10 its top is crossed far faster than this, and the rate is set by the escape of what leaves.", "reaction_energy_with_the_by_product_adsorbed_eV": {"r²SCAN+rVV10": 0.21, "rev-vdW-DF2": 0.32, "optB88-vdW": 0.37, "spread": "0.16 eV (76%)"}, "reaction_energy_with_the_by_product_in_the_gas_eV": {"r²SCAN+rVV10": 3.64, "rev-vdW-DF2": 3.14, "optB88-vdW": 3.34, "spread": "0.50 eV (14%)"}, "vibrations": "calculated", "log10_rate_per_molecule_per_second": {"r²SCAN+rVV10": [-30.6, -19.4, -12.7], "rev-vdW-DF2": [-23.5, -14.1, -9.5], "optB88-vdW": [-24.8, -15.4, -10.7], "spread": [7.1, 5.3]}, "notes_on_the_results": {"doubts": ["Its path passes through a minimum at -1.51 eV in r²SCAN+rVV10, and its rate includes the wait there, with another state's vibrations standing in for that minimum's.", "This is of H₂'s binding. The bound molecule has a bond far longer than in the gas (H–H, by 21%), so it's only loosely called whole."]}}}, "Si₃N₄": {"form": "a layer of C₅HO₂F₆ from Hhfac, held by O–Si bonds, in place of some of the face's NH₂ (Hhfac + NH₂* → C₅HO₂F₆* + NH₃)", "molecules_in_the_cell": 2, "molecules_per_nm2": 1.7, "height_Å": 3.5, "bonds_to_the_face": {"O–Si": {"for_each_molecule": 1.0, "mean_Å": 1.7}}, "hydrogen_bonds": {"the face's N–H to its O": {"mean_Å": 2.23}}, "share_of_the_face_hidden_from_above": 0.69, "widest_opening_from_above_Å": 2.4, "widest_opening_with_one_missing_Å": 6.9, "face's_protons_left_in_the_cell": {"N–H": 11}, "energy_of_adding_the_first_eV": {"r²SCAN+rVV10": -0.68, "rev-vdW-DF2": -0.58, "optB88-vdW": -0.8, "HSE06-D3(BJ)": -0.65, "ωB97M-V": -0.82, "spread": "0.24 eV (35%)"}, "loss_by_heat": {"equation": "C₅HF₆O₂* + H* → Hhfac", "top_eV": {"r²SCAN+rVV10": 3.82, "rev-vdW-DF2": 3.54, "optB88-vdW": 3.62, "HSE06-D3(BJ)": 3.85, "ωB97M-V": 3.95, "spread": "0.41 eV (11%)"}, "reaction_energy_with_the_by_product_in_the_gas_eV": {"r²SCAN+rVV10": 4.19, "rev-vdW-DF2": 3.77, "optB88-vdW": 4.16, "HSE06-D3(BJ)": 4.08, "ωB97M-V": 4.38, "spread": "0.61 eV (15%)"}, "vibrations": "calculated", "log10_rate_per_molecule_per_second": {"r²SCAN+rVV10": [-23.1, -15.0, -9.8], "rev-vdW-DF2": [-20.5, -13.0, -8.2], "optB88-vdW": [-21.4, -13.6, -8.7], "HSE06-D3(BJ)": [-23.4, -15.2], "ωB97M-V": [-24.4, -16.0, -10.6]}}, "loss_by_H₂": {"equation": "C₅HF₆O₂* + H₂ → Hhfac + H*", "top_eV": {"r²SCAN+rVV10": 1.91, "rev-vdW-DF2": 1.87, "optB88-vdW": 1.93, "HSE06-D3(BJ)": 1.99, "ωB97M-V": 2.22, "spread": "0.35 eV (18%)"}, "reaction_energy_with_the_by_product_in_the_gas_eV": {"r²SCAN+rVV10": 1.24, "rev-vdW-DF2": 1.06, "optB88-vdW": 1.41, "HSE06-D3(BJ)": 1.07, "ωB97M-V": 1.39, "spread": "0.35 eV (28%)"}, "vibrations": "calculated", "log10_rate_per_molecule_per_second": {"r²SCAN+rVV10": [-16.3, -12.0, -9.3], "rev-vdW-DF2": [-15.8, -11.6, -9.0], "optB88-vdW": [-16.4, -12.1, -9.4], "HSE06-D3(BJ)": [-17.0, -12.6, -9.8], "ωB97M-V": [-19.2, -14.3, -11.2], "spread": [3.4, 2.7, 2.2]}}}}, "precursor_on_a_full_layer": {"W(110)": {"cell": "1.48 nm², with 126 atoms in the slab and its layer, 2×2 k-points and a cutoff of 570 eV", "not_searched": ["No further reaction was searched, since in the learned potential the precursor reacts freely with the face itself.", "The products of scission of its Mo–Cl bond didn't keep their bonds as DFT relaxed them."], "whole_molecule": {"held_by": "bonding of its Mo to the face's W and bonding of its Cl to the face's W", "shortest_distances_Å": {"its Mo to the face's W": 2.63}, "height_of_its_Mo_above_the_undisturbed_layer's_highest_heavy_atom_Å": -2.1, "bader_charge_of_the_bound_molecule_e": -1.57, "binding_energy_eV": {"r²SCAN+rVV10": -3.03, "rev-vdW-DF2": -2.39, "optB88-vdW": -2.26, "spread": "0.77 eV (25%)"}, "vibrations": "estimated", "desorption": {"log10_prefactor_per_second_at_400_C": 18.7, "log10_rate_constant_per_second": {"r²SCAN+rVV10": [-9.8, -3.4, 0.6], "rev-vdW-DF2": [-3.6, 4.5], "optB88-vdW": [-2.3, 2.4, 5.3]}}}, "fastest_reaction_by_r²SCAN+rVV10_at_400_C": {"equation": "MoCl₅ → its products* (Mo–Cl parted)", "doubts": ["Some of these results are doubtful; see the notes after them."], "sort": "the reaction of a pose as DFT relaxed it", "reaction_energy_eV": {"r²SCAN+rVV10": -2.4, "optB88-vdW": -2.1}, "vibrations": "estimated", "notes_on_the_results": {"doubts": ["No barrier was found on the path to its product. By r²SCAN+rVV10 at 400 °C its product mostly falls back, so its rate rests on the assumed further step, and would be higher if that is quicker.", "That nothing hinders its way from the gas is the learned potential's finding alone.", "Its product is a neutral MoCl₄ with no bond to the face or the layer, which could desorb. That wasn't calculated, so its rate isn't that of anything's staying, and leaves out any escape before that product falls back."]}}}, "Si₃N₄": {"cell": "1.16 nm², with 127 atoms in the slab and its layer, 1×1 k-points and a cutoff of 570 eV", "not_searched": ["The clean face's reaction MoCl₅ → MoCl₅*, with new covalent bonds wasn't searched here."], "whole_molecule": {"held_by": "no bond or hydrogen bond, going by distances", "shortest_distances_Å": {"its Cl to the face's H": 2.66}, "height_of_its_Mo_above_the_undisturbed_layer's_highest_heavy_atom_Å": -0.4, "bader_charge_of_the_bound_molecule_e": -0.2, "binding_energy_eV": {"r²SCAN+rVV10": -0.66, "rev-vdW-DF2": -0.49, "optB88-vdW": -0.8, "HSE06-D3(BJ)": -0.51, "spread": "0.31 eV (47%)"}, "vibrations": "estimated", "desorption": {"log10_prefactor_per_second_at_400_C": 16.5, "log10_rate_constant_per_second": {"r²SCAN+rVV10": [11.6, 12.7, "at once"], "rev-vdW-DF2": ["at once", "at once", "at once"], "optB88-vdW": [10.2, 11.7, 12.5], "HSE06-D3(BJ)": [13.0, "at once", "at once"]}}}, "fastest_reaction_by_r²SCAN+rVV10_at_400_C": {"equation": "N–H* + MoCl₅ → N–MoCl₄* + HCl", "sort": "exchange of its Cl with the face's N–H", "lengths_at_its_top_Å": {"N–H, parting": 1.31, "Mo–Cl, parting": 3.8, "Mo–N, forming": 2.0}, "barrier_eV": {"r²SCAN+rVV10": 1.31, "rev-vdW-DF2": 1.42, "optB88-vdW": 1.43, "HSE06-D3(BJ)": 1.17, "spread": "0.26 eV (20%)"}, "top_eV": {"r²SCAN+rVV10": 0.65, "rev-vdW-DF2": 0.92, "optB88-vdW": 0.63, "HSE06-D3(BJ)": 0.66, "spread": "0.29 eV (45%)"}, "reaction_energy_with_the_by_product_in_the_gas_eV": {"r²SCAN+rVV10": 0.1, "rev-vdW-DF2": 0.31, "optB88-vdW": 0.06, "HSE06-D3(BJ)": -0.15, "spread": "0.46 eV (460%)"}, "desorption_barrier_of_the_by_product_eV": "The products lie under 0.1 eV higher apart than where the path ended, which may be a strained state.", "vibrations": "calculated and from the clean face and estimated", "log10_prefactor_per_second_at_400_C": 11.5}, "other_reactions": [{"equation": "[C₅HF₆O₂]* + MoCl₅ → Cl* + [C₅HF₆O₂]MoCl₄, where the inhibitor's group is in square brackets", "doubts": ["Its way in between the inhibitors wasn't followed all the way from the gas, and may have a higher point."], "r²SCAN+rVV10": {"reaction_energy_with_the_by_product_in_the_gas_eV": -0.13}}]}}, "precursor_on_a_layer_with_one_molecule_missing": {"W(110)": {"cell": "1.48 nm², with 112 atoms in the slab and its layer, 2×2 k-points and a cutoff of 570 eV", "not_searched": ["No further reaction was searched, since in the learned potential the precursor reacts freely with the face itself."], "whole_molecule": {"held_by": "bonding of its Mo to the face's W and bonding of its Cl to the face's W", "shortest_distances_Å": {"its Mo to the face's W": 2.6}, "height_of_its_Mo_above_the_undisturbed_layer's_highest_heavy_atom_Å": -2.2, "bader_charge_of_the_bound_molecule_e": -1.74, "binding_energy_eV": {"r²SCAN+rVV10": -5.75, "rev-vdW-DF2": -5.19, "optB88-vdW": -5.07, "spread": "0.68 eV (12%)"}, "vibrations": "estimated", "desorption": {"log10_prefactor_per_second_at_400_C": 18.7, "log10_rate_constant_per_second": {"r²SCAN+rVV10": [-35.9, -23.8, -16.0], "rev-vdW-DF2": [-30.6, -19.6, -12.6], "optB88-vdW": [-29.4, -18.7, -11.9], "spread": [6.5, 5.1, 4.1]}}}, "fastest_reaction_by_r²SCAN+rVV10_at_400_C": {"equation": "MoCl₅ → its products* (Mo–Cl parted)", "doubts": ["Some of these results are doubtful; see the notes after them."], "sort": "the reaction of a pose as DFT relaxed it", "reaction_energy_eV": {"r²SCAN+rVV10": -6.28, "rev-vdW-DF2": -5.71, "optB88-vdW": -5.62, "spread": "0.66 eV (11%)"}, "vibrations": "estimated", "notes_on_the_results": {"doubts": ["No barrier was found on the path to its product, so its rate is an upper limit.", "That nothing hinders its way from the gas is the learned potential's finding alone."]}}, "log10_rate_of_the_fastest_reaction_per_site_per_second": {"r²SCAN+rVV10": [4.1, 4.1, 4.0], "rev-vdW-DF2": [4.1, 4.1, 4.0], "optB88-vdW": [4.1, 4.1, 4.0], "spread": [0.0, 0.0, 0.0]}}, "Si₃N₄": {"cell": "1.16 nm², with 116 atoms in the slab and its layer, 1×1 k-points and a cutoff of 570 eV", "not_searched": ["The clean face's reaction MoCl₅ → MoCl₅*, with new covalent bonds wasn't searched here."], "whole_molecule": {"held_by": "bonding of its Mo to the face's N and hydrogen bonding of its Cl to the face's H", "shortest_distances_Å": {"its Cl to the face's H": 2.37, "its Mo to the face's N": 2.27}, "height_of_its_Mo_above_the_undisturbed_layer's_highest_heavy_atom_Å": -1.2, "bader_charge_of_the_bound_molecule_e": -0.18, "binding_energy_eV": {"r²SCAN+rVV10": -1.26, "rev-vdW-DF2": -1.09, "optB88-vdW": -1.33, "HSE06-D3(BJ)": -1.46, "spread": "0.37 eV (29%)"}, "vibrations": "estimated", "desorption": {"log10_prefactor_per_second_at_400_C": 18.0, "log10_rate_constant_per_second": {"r²SCAN+rVV10": [5.9, 8.6, 10.3], "rev-vdW-DF2": [7.5, 9.9, 11.3], "optB88-vdW": [5.2, 8.0, 9.8], "HSE06-D3(BJ)": [3.9, 7.1, 9.0], "spread": [3.6, 2.8, 2.3]}}}, "fastest_reaction_by_r²SCAN+rVV10_at_400_C": {"equation": "N–H* + MoCl₅ → N–MoCl₄* + HCl", "sort": "exchange of its Cl with the face's N–H", "lengths_at_its_top_Å": {"Mo–Cl, parting": 3.31, "Mo–N, forming": 2.02}, "barrier_eV": {"r²SCAN+rVV10": 1.15, "rev-vdW-DF2": 1.09, "optB88-vdW": 1.1, "HSE06-D3(BJ)": 1.25, "spread": "0.16 eV (14%)"}, "top_eV": {"r²SCAN+rVV10": -0.1, "rev-vdW-DF2": 0.0, "optB88-vdW": -0.23, "HSE06-D3(BJ)": -0.21, "spread": "0.23 eV (230%)"}, "reaction_energy_with_the_by_product_in_the_gas_eV": {"r²SCAN+rVV10": -0.36, "rev-vdW-DF2": -0.31, "optB88-vdW": -0.5, "HSE06-D3(BJ)": -0.66, "spread": "0.35 eV (97%)"}, "desorption_barrier_of_the_by_product_eV": {"r²SCAN+rVV10": 0.25, "rev-vdW-DF2": 0.15, "optB88-vdW": 0.2, "HSE06-D3(BJ)": 0.17, "spread": "0.10 eV (40%)"}, "vibrations": "calculated and from the clean face and estimated", "log10_prefactor_per_second_at_400_C": 13.2}, "log10_rate_of_the_fastest_reaction_per_site_per_second": {"r²SCAN+rVV10": [0.3, 0.0, -0.1], "rev-vdW-DF2": [-0.7, -0.7, -0.7], "optB88-vdW": [1.0, 0.7], "HSE06-D3(BJ)": [1.0, 0.9, 0.6]}, "other_reactions": [{"equation": "[C₅HF₆O₂]* + MoCl₅ → Cl* + [C₅HF₆O₂]MoCl₄, where the inhibitor's group is in square brackets", "doubts": ["Its way in between the inhibitors wasn't followed all the way from the gas, and may have a higher point.", "Some of these results are doubtful; see the notes after them."], "r²SCAN+rVV10": {"reaction_energy_with_the_by_product_in_the_gas_eV": -0.23}, "notes_on_the_results": {"doubts": ["Other bonds changed too, or an inhibitor was pushed up, and the energies include that."]}}]}}, "comparison": {"about": "These are calculated steps on ideal slabs, and no forecast of whether or where a film grows, even where the methods agree. A rule that we built on such steps called 22 of 50 published cases of selective deposition rightly (44%), where always saying “no selectivity” gets 25. What follows comes from the same states as the rates above. The precursor's uptake is how often an empty site gains it for at least a second. Where the bound molecule stays that long, every collision is assumed to count, less any that a calculated saddle before that state turns back. Otherwise it's the collisions times the chance of its likeliest reaction that leaves its central atom there. It has a range where a product can fall back or carry that atom off, or where the whole molecule, if it ignored its neighbours, would fill most sites but leaves within a second, as the further step that uses that state up takes a second or no time. Where r²SCAN+rVV10 has a by-product leave within that second, its calculated exit is the further step, and gives no range. By our own criterion the inhibitor stays where a lone molecule takes the layer's form within 100 s at 100 Pa, and then can't return to the gas within a second. A form that loses an H to a metal, or an acidic one to a bare metallic nitride's N or a metal's adsorbed O (whose hop to the metal is assumed), stays instead unless it's over 0.2 eV uphill in free energy, with that H adsorbed or gone as H₂ at 0.1 Pa, and always where we lack the H's energy. The layer is then taken to be complete, unless heat removes one of its molecules, or takes one over the top of a scission on a metal (other than a β hydrogen's), within a second, which may only thin it, and the precursor then has no rate. Nor has it where a form that wouldn't last crosses such a top, or loses one of two fragments other than H, sooner than it returns to the gas. Otherwise, where no form stays the surface is taken to be clean, though a few molecules may still break there, and where only another form does, whose layer wasn't calculated, the precursor has no rate. A layer is full by our own cut-off on what a further molecule gains, and a missing molecule's site is as it was before the inhibitor came. Further bonds, cross-links and reactions of a molecule's leftover ligands are left out, and only a few sorts of loss were searched. A form that has given off a by-product is assumed not to return, though on a hydroxylated oxide it might, by taking a neighbouring OH's proton.", "the_inhibitor's_fate": {"W(110)": {"note": "These leave out its decomposition, which has no calculated rate.", "r²SCAN+rVV10": ["stays unless it decomposes", "stays unless it decomposes", "stays unless it decomposes"], "rev-vdW-DF2": ["stays unless it decomposes", "stays unless it decomposes", "stays unless it decomposes"], "optB88-vdW": ["stays unless it decomposes", "stays unless it decomposes", "stays unless it decomposes"]}, "Si₃N₄": {"r²SCAN+rVV10": ["stays", "stays", "stays"], "rev-vdW-DF2": ["stays", "stays", "stays"], "optB88-vdW": ["stays", "stays", "stays"], "HSE06-D3(BJ)": ["stays", "stays", "stays"], "ωB97M-V": ["stays", "stays", "stays"]}}, "log10_of_the_precursor's_uptake_on_W(110)_over_that_on_Si₃N₄": {"without the inhibitor": {"r²SCAN+rVV10": [0.0, 0.1, 0.5], "rev-vdW-DF2": [0.0, 0.5, "0.4 to 1.4"], "optB88-vdW": [0.0, 0.0]}}, "at_400_C": {"the inhibitor": "By r²SCAN+rVV10, on W(110) the inhibitor stays unless it decomposes, and on Si₃N₄ it stays. On W(110) one more molecule would still lower the free energy, by about 1.0 eV, so a real layer is probably denser, and may block better. On W(110) no rate is given for the layer's loss by heat. On Si₃N₄ one more molecule would still lower the free energy, by about 0.1 eV, so a real layer may be denser, and may block better.", "without the inhibitor": "By r²SCAN+rVV10, on W(110) the precursor binds by 6.8 eV and stays, and is assumed to be taken up at every collision, which is an upper limit, as any barrier on its way in is left out. On Si₃N₄ the precursor is taken up by reacting (N–H* + MoCl₅ → N–MoCl₄* + HCl), at about 10^4 s⁻¹. On Si₃N₄ that uptake is an empty site's, but most sites hold the whole molecule, and so react at about 10^2 s⁻¹. Its calculated uptake is within tenfold on the two by all 3 methods. It's over 1 s⁻¹ on both by all 3 methods."}}, "run_times": {"about": "Measured hours of all the calculations that this pair draws on, most of which other records share. A card is a GPU.", "programs": ["dft", "dft", "PET-MAD-S 1.6.0", "dft-python", "simple-dftd3 1.7"], "r²SCAN+rVV10": {"core_hours": 1526.43, "card_hours": 0.4}, "rev-vdW-DF2": {"core_hours": 143.75}, "optB88-vdW": {"core_hours": 161.36}, "HSE06-D3(BJ)": {"core_hours": 0.23, "card_hours": 0.31}, "ωB97M-V": {"core_hours": 0.41, "card_hours": 0.23}, "searches, and other runs": {"core_hours": 476.47, "card_hours": 0.23}}}